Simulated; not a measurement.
{"formula": "Zr2CoCu", "space_group": "P4/mmm", "property": "relaxed structure and formation energy", "method": {"name": "r²SCAN", "program": "dft", "known_error": "On magnetic metals in our tests, it missed measured formation enthalpies by 0.08 eV per atom and volumes by 2% on average. Its competing phases and elements may have used any of our builds. Put on one zero, their energies agreed within 0.13 meV per atom in nine of ten, but about one magnetic run in fifty ended in another state."}, "notes": ["A learned potential took the relaxation's first steps, and DFT finished it. No distortion of lower symmetry was looked for, except any that an order of spins or orbitals brings, so the crystal may be unstable against one.", "The hull is built from a list of measured and predicted phases of these elements, in the same method. Most of those were relaxed by a learned potential and then loosely by DFT, which in a few left the potential's cell as it was.", "In our tests the cohesive energies of 22 transition metals missed by 0.4 eV per atom on average, and a compound carries its elements' errors in proportion.", "The states at the Fermi level are averaged over about 0.1 eV.", "The formation energy is relative to ω-Zr (lower in r²SCAN than its usual form), ferromagnetic fcc Co (lower in r²SCAN than its usual form) and fcc Cu.", "r²SCAN puts the magnetic metals Cr, Fe and Co too low in energy beside many of their compounds, so one that has been made can seem unstable, most of all where that element is among its competing phases. In our tests, the formation energies of CoSb, Co₂P, Zr₂Co, HfCo₂, FeGe, FeSi and Cr₃Si lay about 0.1 to 0.2 eV per atom above measured ones, but those of Pt's alloys with Cr or Fe (CrPt₃, FePt, FePt₃ and Fe₃Pt) lay about as far below.", "r²SCAN can give a metal moments that are too large, or that the real one lacks, and can choose the wrong order."], "structure": {"cell": {"a": 3.231, "c": 6.504}, "sites": [["Zr", "2g", 0, 0, 0.2454], ["Co", "1c", 0.5, 0.5, 0], ["Cu", "1d", 0.5, 0.5, 0.5]], "relaxed_in": "r²SCAN", "before_relaxation": {"source": "a calculated one from the Alexandria database", "space_group": "P4/mmm", "cell": {"a": 3.212, "c": 6.54}, "sites": [["Zr", "2g", 0, 0, 0.2406], ["Co", "1c", 0.5, 0.5, 0], ["Cu", "1d", 0.5, 0.5, 0.5]]}}, "values": {"formation_energy_eV_per_atom": -0.202, "energy_above_hull_meV_per_atom": 39, "cohesive_energy_eV_per_atom": 5.2, "band_gap_eV": 0.0, "states_at_fermi_level_per_eV_per_atom": 0.69, "unenhanced_sommerfeld_coefficient_mJ_per_K2_per_mol_of_atoms": 1.63, "density_g_per_cm3": 7.46, "volume_Å3_per_atom": 16.98, "magnetic_order": "ferrimagnetic", "kind_of_order_is_decided_in_this_method": true, "net_moment_μB_per_formula_unit": 0.38, "dimensions_of_bonding": 3, "is_polar": false, "nearest_neighbours_Å": {"Zr–Co": 2.79, "Zr–Cu": 2.82}, "neighbours": {"Zr": "4 Co at 2.79 Å, 4 Cu at 2.82 Å and 6 Zr (1 at 3.19, 4 at 3.23 and 1 at 3.31 Å)", "Co": "8 Zr at 2.79 Å, 4 Co at 3.23 Å and 2 Cu at 3.25 Å", "Cu": "8 Zr at 2.82 Å, 4 Cu at 3.23 Å and 2 Co at 3.25 Å"}, "lowest_mixture_of_other_formulas": [{"formula": "ZrCo", "space_group": "Pm-3m", "share_of_atoms": 0.5, "formation_energy_eV_per_atom": -0.318, "structure_is_from": "the Materials Project"}, {"formula": "Zr7Cu10", "space_group": "Cmce", "share_of_atoms": 0.327, "formation_energy_eV_per_atom": -0.183, "structure_is_from": "the Materials Project"}, {"formula": "Zr2Cu", "space_group": "I4/mmm", "share_of_atoms": 0.173, "formation_energy_eV_per_atom": -0.128, "structure_is_from": "the Materials Project"}], "energy_above_that_mixture_meV_per_atom": 39}, "notes_on_the_results": {"notes": ["Another structure of this formula, one from OQMD in space group P2_1/m, is level with the crystal, and has nearly the same volume."]}, "run_times": {"relaxation_and_ground_state": ["The learned potential PET-OMat, first guess at the structure, which DFT may not use (4 atoms): 7 s on 4 vCPUs (AMD EPYC).", "r²SCAN single point, 11 runs: from 4 s (4 atoms, 128 k-points, spin-polarised) to 66 s (16 atoms, 128 k-points, spin-polarised, light settings) on 4 vCPUs (Intel Xeon), summing to 4.2 min.", "r²SCAN single point, 3 runs (spin-polarised): from 27 s (16 atoms, 128 k-points, light settings) to 1.8 min (16 atoms, 900 k-points) on 16 vCPUs (Intel Xeon), summing to 3.3 min.", "r²SCAN relaxation (4 atoms, 576 k-points, spin-polarised, 6 steps): 34 s on 4 vCPUs (Intel Xeon).", "r²SCAN relaxation, 5 runs (spin-polarised): from 19 s (8 atoms, 256 k-points, 5 steps) to 55 s (8 atoms, 1,800 k-points, 5 steps) on 16 vCPUs (Intel Xeon), summing to 2.7 min.", "r²SCAN single point with band energies (4 atoms, 3,600 k-points, bands at 277 k-points, spin-polarised): 33 s on 16 vCPUs (Intel Xeon).", "Together these used 2.1 vCPU-hours."]}}